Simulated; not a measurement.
{"formula": "VOF", "space_group": "P2/m", "property": "magnetic ground state among collinear orders", "method": {"name": "r²SCAN+U (U = 1 eV on V)", "program": "dft", "known_error": "On oxides and halides with a U in our tests, it told rightly whether a magnet has a net moment or is an antiferromagnet in 158 of 184, missed measured ordered moments by 0.3 μB on average, and gave an order to 10 of 11 that really have none. Its competing phases and elements may have used any of our builds. Put on one zero, their energies agreed within 0.13 meV per atom in nine of ten, but about one magnetic run in fifty ended in another state."}, "notes": ["The moments are spins alone, and a site's is that within a sphere whose radius is about 0.4 of its atom's shortest bond.", "A label such as V1 counts that element's sites, in the structure's order.", "In our tests on oxides, the gap in r²SCAN with a U missed measured ones by 0.5 eV on average, and was about as often too wide as too narrow."], "caution": "Some of these results are doubtful; see the notes after them.", "values": {"magnetic_order": "ferromagnetic", "kind_of_order_is_decided_in_this_method": true, "net_moment_μB_per_formula_unit": 2.0, "magnetisation_T": 0.71, "site_moments_μB": {"V1": 1.55, "V2": 1.52, "V3": 1.64, "V4": 1.49, "O1": -0.06, "O2": -0.07, "O3": -0.07}, "list_of_orders": [{"order": "parallel spins", "energy_meV_per_magnetic_atom": 0}, {"order": "spins opposed in none of the V1–V1 pairs at 3.04 Å, none of the V1–V4 pairs at 3.47 Å, all of the V2–V3 pairs at 3.75 Å, all of the V3–V4 pairs at 3.79 Å, all of the V1–V4 pairs at 3.80 Å and none of the V1–V2 pairs at 7.46 Å", "energy_meV_per_magnetic_atom": 2.2}, {"order": "spins opposed in half of the V1–V1 pairs at 3.04 Å, 1/4 of the V1–V4 pairs at 3.47 Å, 1/4 of the V2–V3 pairs at 3.75 Å, 1/4 of the V3–V4 pairs at 3.79 Å, 1/4 of the V1–V4 pairs at 3.80 Å and 1/4 of the V1–V2 pairs at 7.46 Å", "energy_meV_per_magnetic_atom": 21}, {"order": "spins opposed in all of the V1–V1 pairs at 3.04 Å, half of the V1–V4 pairs at 3.47 Å, half of the V2–V3 pairs at 3.75 Å, half of the V3–V4 pairs at 3.79 Å, half of the V1–V4 pairs at 3.80 Å and half of the V1–V2 pairs at 7.46 Å", "energy_meV_per_magnetic_atom": 43}]}, "structure": {"cell": {"a": 4.645, "b": 3.043, "c": 13.979, "beta": 91.5}, "sites": [["V", "1a", 0, 0, 0], ["V", "1h", 0.5, 0.5, 0.5], ["V", "2m", 0.0261, 0, 0.333], ["V", "2n", 0.43, 0.5, 0.8328], ["O", "2m", 0.2627, 0, 0.7667], ["O", "2m", 0.3121, 0, 0.433], ["O", "2n", 0.1888, 0.5, 0.9359], ["F", "2m", 0.3153, 0, 0.1063], ["F", "2n", 0.1806, 0.5, 0.6012], ["F", "2n", 0.2314, 0.5, 0.2664]], "relaxed_in": "r²SCAN+U (U = 1 eV on V)", "starting_structure": "a calculated one from the Materials Project"}, "ground_state": {"method": "r²SCAN+U", "program": "dft", "energy_above_hull_meV_per_atom": 44}, "notes_on_the_results": {"notes": ["By their coarse meshes of k-points, the list's energies can be several meV off.", "The crystal lies 44 meV per atom above another structure of this formula, one from our own calculations in space group Pmn2_1.", "This is the lowest state found from 46 collinear starts. The list's distances and energies, per V, are from rougher runs with fewer k-points, on the structure relaxed from parallel spins. With the full k-points, and relaxed only where that promised a gain, the best other state lies 2.2 meV per V higher. The best other state turns over less often than the simplest orders do, as with two layers up and two down, or unevenly, as with one spin in four. Against parallel spins, the lowest of the simplest lies at +27 meV per V with the full k-points. The list leaves out further states, from +27 up.", "The electrons with a U may settle in several states, and this is the lowest that a search found in this cell."]}}